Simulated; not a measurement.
{"formula": "Y3MgAg", "space_group": "Cmcm", "property": "plasma frequency and Fermi velocity", "method": {"name": "r²SCAN", "program": "The DFT code and BoltzTraP2 26.3.1", "known_error": "In our tests on 28 metals, its plasma frequencies missed the measured ones by 13% in the median and were mostly too high, most of all in the magnets Fe and FeSn, at 1.7 and 2.6 times the measured."}, "notes": ["BoltzTraP2 interpolated the bands from 980 irreducible k-points. The sums over the Fermi surface are at 300 K, without spin–orbit coupling. The plasma frequency is Drude's, unscreened. All electrons are taken to have one mean free path λ, which isn't calculated. Correlations that make electrons heavier are left out.", "These are the figures of the magnetic order that is given, and can change much with that order.", "The remaining notes are on the crystal's structure and ground state.", "r²SCAN can give a metal moments that are too large, or that the real one lacks, and can choose the wrong order."], "caution": "The crystal's structure or ground state is in some doubt; see the notes after the results.", "structure": {"cell": {"a": 5.219, "b": 20.123, "c": 5.203}, "sites": [["Y", "4c", 0, 0.0601, 0.25], ["Y", "4c", 0, 0.2494, 0.25], ["Y", "4c", 0, 0.4365, 0.25], ["Mg", "4c", 0, 0.8453, 0.25], ["Ag", "4c", 0, 0.6601, 0.25]], "relaxed_in": "r²SCAN", "starting_structure": "a calculated one from the Alexandria database"}, "values": {"plasma_frequency_eV": 2.58, "rms_fermi_velocity_1e5_m_per_s": 2.81, "resistivity_times_mean_free_path_1e-16_ohm_m2": 22.8, "lowest_plasma_frequency_eV": 1.88, "highest_plasma_frequency_eV": 2.99, "resistivity_times_mean_free_path_along_best_axis_1e-16_ohm_m2": 18.0, "resistivity_times_mean_free_path_along_worst_axis_1e-16_ohm_m2": 37.3, "spin_polarisation_of_current_percent": -22}, "ground_state": {"method": "r²SCAN", "program": "dft", "energy_above_hull_meV_per_atom": 59, "magnetic_order": "ferromagnetic", "kind_of_order_is_decided_in_this_method": false}, "notes_on_the_results": {"notes": ["The plasma frequency is 2.99 eV along c, 2.73 along a and 1.88 along b, with a root mean square of 2.58.", "The resistivity times λ is 18.0 × 10⁻¹⁶ Ω m² along c, 20.3 along a and 37.3 along b, with a harmonic mean of 22.8.", "The mean plasma frequency is 1.61 eV for the majority spin and 2.01 eV for the minority spin, which add in squares. In these sums the two spins have 0.50 and 0.38 states per eV and atom, with root-mean-square velocities of 2.33 and 3.33 × 10⁵ m/s. With one relaxation time, the current's spin polarisation is 22%, in favour of the minority spin.", "The remaining notes are on the crystal's structure and ground state.", "The magnetic order is undecided, since the lowest states are too close to rank with confidence."]}, "run_times": {"this_property": ["r²SCAN single point with band energies, 8 runs (10 atoms, 336 k-points, spin-polarised): from 27 s (bands at 152 k-points) to 55 s (bands at 320 k-points) on 16 vCPUs (AMD EPYC), summing to 5.5 min.", "BoltzTraP2, band interpolation and Boltzmann transport, 4 runs (10 atoms): from 3 s (17 bands, 60 irreducible k-points) to 8 s (20 bands, 980 irreducible k-points) on 4 vCPUs (AMD EPYC), summing to 19 s.", "Together these used 89 vCPU-minutes."]}}